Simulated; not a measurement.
{"formula": "EuMgSi", "space_group": "Pnma", "property": "plasma frequency and Fermi velocity", "method": {"name": "r²SCAN", "program": "The DFT code and BoltzTraP2 26.3.1", "known_error": "In our tests on 28 metals, its plasma frequencies missed the measured ones by 13% in the median and were mostly too high, most of all in the magnets Fe and FeSn, at 1.7 and 2.6 times the measured."}, "notes": ["BoltzTraP2 interpolated the bands from 328 irreducible k-points. The sums over the Fermi surface are at 300 K, without spin–orbit coupling. The plasma frequency is Drude's, unscreened. All electrons are taken to have one mean free path λ, which isn't calculated. Correlations that make electrons heavier are left out.", "These are the figures of the magnetic order that is given, and can change much with that order.", "The remaining notes are on the crystal's structure and ground state.", "r²SCAN puts Eu's filled 4f levels too high, which narrows the gap of a compound of divalent Eu or closes it, and its volume can be 5% too small.", "r²SCAN can choose the wrong magnetic order in a metal."], "structure": {"cell": {"a": 7.571, "b": 4.487, "c": 8.391}, "sites": [["Eu", "4c", 0.017, 0.25, 0.1834], ["Mg", "4c", 0.1459, 0.25, 0.5646], ["Si", "4c", 0.2761, 0.25, 0.8887]], "relaxed_in": "r²SCAN", "starting_structure": "a calculated one from the Materials Project"}, "values": {"plasma_frequency_eV": 1.19, "rms_fermi_velocity_1e5_m_per_s": 1.78, "resistivity_times_mean_free_path_1e-16_ohm_m2": 67.1, "lowest_plasma_frequency_eV": 1.05, "highest_plasma_frequency_eV": 1.41, "resistivity_times_mean_free_path_along_best_axis_1e-16_ohm_m2": 47.7, "resistivity_times_mean_free_path_along_worst_axis_1e-16_ohm_m2": 84.7, "spin_polarisation_of_current_percent": 100}, "ground_state": {"method": "r²SCAN", "program": "dft", "energy_above_hull_meV_per_atom": 0, "magnetic_order": "ferromagnetic"}, "notes_on_the_results": {"notes": ["The plasma frequency is 1.41 eV along b, 1.06 along c and 1.05 along a, with a root mean square of 1.19.", "The resistivity times λ is 47.7 × 10⁻¹⁶ Ω m² along b, 83.7 along a and 84.7 along c, with a harmonic mean of 67.1.", "The mean plasma frequency is 1.19 eV for the majority spin and 0.03 eV for the minority spin, which add in squares. In these sums the two spins have 0.41 and 0.00 states per eV and atom. With one relaxation time, the current's spin polarisation is 100%, in favour of the majority spin."]}, "run_times": {"this_property": ["r²SCAN single point with band energies, 5 runs (12 atoms, 384 k-points, spin-polarised): from 27 s (bands at 60 k-points) to 56 s (bands at 328 k-points) on 16 vCPUs (AMD EPYC), summing to 3.5 min.", "BoltzTraP2, band interpolation and Boltzmann transport, 3 runs (12 atoms, 36 bands): from 4 s (60 irreducible k-points) to 6 s (328 irreducible k-points) on 4 vCPUs (AMD EPYC), summing to 15 s.", "Together these used 57 vCPU-minutes."]}}